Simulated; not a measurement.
{"material": "amorphous SiO₂/largely crystalline HfO₂ with an oxide layer of 75% Dy and 25% Al", "family": "dipole layers between amorphous silica and largely crystalline hafnia", "design": {"dopant": "Dy", "codopant": "Al", "share": 25}, "added_cations_1e14_per_cm2": {"Al": 1.81, "Dy": 5.44}, "method": "Learned potentials made this structure. NEP89 quenched the two films, and PET-MAD relaxed them, and then, with every mass set to 25 u, melted the middle of the stack at 5000 K, held it at 3200 K for 4.5 ps, cooled it to 1400 K in 9 ps and then to 100 K, and relaxed it. r²SCAN in our DFT code at 500 eV (PAW, Γ point, dipole correction) then relaxed it for up to 12 steps, towards 0.12 eV/Å. Atoms tagged 0 stayed where the potentials put them, and those tagged 2 moved as one body. The undoped stacks' and crystalline oxides' values were calculated beforehand in our DFT code, with the same PAW files. A threshold shift is the vacuum step of a blank, which is the same stack with a layer of HfO₂, less this stack's. The learned potential is poor for open 4f shells, so it melted Y in place of Dy, and only the DFT relaxation tells the two apart. There Dy is trivalent, with its 4f electrons held in the core, so their levels are left out of the gap.", "check_against_measurements": "This method missed its check: for six elements, differences between mean shifts were 0.32 V off, where 0.25 was allowed and predicting no change gives 0.44. That supports a large change's direction, and not its size. The other quantities are unchecked. Measured with Al alone, in other stacks: +40 mV for each 10¹⁴/cm² (Suarez-Segovia et al., IEEE Electron Device Letters), and +0.12 V for 0.56 nm of its oxide (Zheng et al., IEEE Transactions on Electron Devices, 2022). Measured with Dy alone, in other stacks: about −0.25 V from a 1 nm cap, of which an unknown share reached the interface (Van Elshocht et al., Journal of Vacuum Science and Technology B 27, 209, 2009).", "limits": "There is no silicon channel, gate metal or fixed charge, and the layer was put at the interface by hand. The potentials have no explicit long-range electrostatics. PET-MAD's energies favour large dipoles more than r²SCAN's do, so it probably exaggerates differences between layers. The slab's free faces can set its gap. The melt's height is fixed by an assumed volume for each oxide, which the added thickness mostly repeats.", "note": "This is one small glass. Its step scatters from glass to glass by 0.6 to 1.2 V, depending on the layer, so only the mean of many is a prediction. A state's shares are as our DFT code divides it among the atoms, and another division would give other shares.", "caution": "Some of these results are doubtful; see the notes after them.", "zero_of_the_shifts": "The blank only adds HfO₂ to HfO₂, which should shift nothing, yet its vacuum step lies 0.26 ± 0.05 V from that of the stack with no layer, for an unknown cause. So the zero of these shifts is unsure by about that much, and those from the blank were mostly more negative than the measured ones.", "threshold_shift_of_all_cells_V": {"mean": -0.287, "standard_error": 0.082, "cells": 128, "mean_from_the_stack_with_no_layer": -0.023}, "r2SCAN": {"vacuum_step_hafnia_less_silica_eV": -0.874, "slab_gap_eV": 4.527, "highest_filled_state_shares": {"O": 0.95, "Si": 0.0, "Hf": 0.04, "Al": 0.0, "Dy": 0.0}, "lowest_empty_state_shares": {"O": 0.4, "Si": 0.0, "Hf": 0.6, "Al": 0.0, "Dy": 0.0}, "threshold_shift_V": -0.984, "largest_force_left_eV_per_angstrom": 0.068, "dopants": {"Al": {"effective_coordination_number": 4.42, "oxygen_bond_angstrom": 1.814, "share_of_its_oxygens_on_Si": 0.0, "share_of_its_oxygens_on_Hf": 1.0}, "Dy": {"effective_coordination_number": 5.33, "oxygen_bond_angstrom": 2.249, "share_of_its_oxygens_on_Si": 0.31, "share_of_its_oxygens_on_Hf": 0.77}}, "Si_O_Si_bridges": 43, "oxygens_on_one_Si": 10, "O_O_bonds": 0}, "structure_from_the_learned_potentials": {"cell_angstrom": [10.5, 10.5, 29.0], "elements": "O O Si O Si O O O O O Si Si O O O O O O O Si O O Si O O O O O Si O O O O Si O Si O Si O O Si O O O Si O O O Si O Si Si Si Si Si O O O O O O O O O Si Si Si Si O Si O Si Hf O O O Hf Hf O O O O O O Hf Hf O O O O O O O O O O O O O O O Hf Hf O O Hf Hf O O Hf Hf O O O Hf O O Hf Hf Hf O Hf O O O O O Hf O O Hf Hf O Hf O O O O Hf Hf O O Hf Hf O O Al O O Dy O Dy O O O Dy Dy O Dy O Dy Al O O", "tags": "00010011011110000011101100110101000001010110010010111111110011111000000011221221212122212111122122222211211112222122112211212112221121111212111211111111111111111111", "positions_angstrom": [[3.497, 2.172, 6.301], [4.709, 10.22, 8.628], [0.591, 2.062, 8.663], [7.484, 2.62, 9.434], [2.102, 1.363, 6.311], [1.678, 7.81, 5.203], [0.866, 2.048, 10.247], [2.772, 3.574, 11.291], [9.574, 1.588, 8.319], [8.711, 0.541, 10.562], [6.755, 4.016, 9.819], [8.076, 6.439, 14.356], [5.378, 3.809, 10.706], [1.025, 2.388, 5.646], [9.637, 4.157, 6.394], [4.038, 8.484, 5.855], [7.383, 0.137, 8.27], [5.687, 0.768, 6.461], [4.73, 8.235, 10.876], [4.068, 4.567, 11.292], [9.972, 6.079, 10.465], [10.448, 8.305, 8.936], [4.634, 1.019, 9.621], [7.645, 4.864, 10.877], [1.365, 6.654, 7.584], [8.922, 6.267, 8.015], [8.076, 7.465, 10.225], [2.328, 7.886, 9.859], [2.509, 8.99, 5.961], [9.907, 9.459, 12.497], [2.26, 10.498, 5.436], [3.286, 1.116, 10.489], [4.19, 7.248, 8.232], [8.236, 1.189, 9.138], [9.948, 6.637, 5.668], [6.011, 10.142, 7.602], [7.526, 5.428, 5.974], [3.853, 7.336, 9.827], [5.747, 3.474, 6.376], [5.093, 10.186, 12.876], [4.978, 2.168, 6.916], [8.442, 6.527, 12.778], [0.882, 6.323, 13.001], [4.911, 2.234, 8.559], [9.001, 5.64, 6.523], [5.361, 7.855, 13.481], [5.216, 6.1, 6.336], [1.629, 1.094, 7.86], [0.489, 2.042, 13.675], [0.963, 3.523, 8.023], [4.438, 8.721, 12.422], [9.403, 7.113, 9.298], [6.088, 0.853, 12.295], [2.172, 2.063, 11.203], [8.504, 6.186, 11.221], [3.845, 5.81, 10.31], [3.985, 5.114, 12.833], [1.761, 1.582, 12.687], [6.573, 4.87, 8.429], [2.074, 9.091, 7.514], [7.476, 0.056, 12.762], [5.847, 0.927, 10.705], [0.458, 3.669, 13.671], [5.928, 2.136, 13.192], [9.045, 0.234, 12.138], [6.244, 4.941, 6.822], [4.938, 7.596, 6.864], [1.471, 7.997, 8.509], [6.199, 8.6, 7.136], [1.042, 6.544, 5.985], [1.518, 5.007, 5.701], [0.704, 3.779, 6.421], [10.018, 9.208, 19.547], [6.067, 2.141, 16.914], [6.409, 6.441, 21.982], [9.909, 3.918, 21.792], [6.448, 9.549, 14.689], [8.159, 5.325, 22.274], [8.155, 9.204, 23.727], [8.187, 10.071, 20.191], [6.409, 3.916, 21.79], [8.162, 5.115, 20.191], [2.909, 6.44, 21.983], [1.108, 10.473, 20.147], [4.658, 5.326, 22.274], [1.157, 0.078, 22.259], [8.162, 6.766, 23.794], [1.149, 8.117, 19.159], [9.908, 1.197, 21.974], [7.877, 10.388, 15.815], [8.969, 7.776, 18.394], [7.984, 2.557, 19.229], [4.706, 5.162, 20.156], [4.656, 9.205, 23.731], [4.659, 6.765, 23.797], [9.914, 2.529, 17.665], [6.406, 9.169, 21.778], [4.657, 3.952, 23.743], [9.909, 6.443, 21.972], [4.657, 1.51, 23.788], [9.909, 9.172, 21.776], [6.41, 7.915, 23.364], [4.828, 6.172, 14.599], [4.647, 10.248, 20.052], [2.909, 9.166, 21.777], [6.452, 3.724, 19.673], [9.971, 3.736, 19.414], [1.392, 2.687, 19.139], [7.638, 7.93, 14.913], [1.158, 5.326, 22.272], [9.909, 7.913, 23.359], [1.159, 3.952, 23.744], [1.158, 1.509, 23.79], [4.398, 4.304, 15.346], [2.909, 7.915, 23.365], [2.908, 1.192, 21.972], [9.316, 6.14, 15.321], [4.676, 1.118, 17.992], [9.909, 2.659, 23.372], [6.408, 2.658, 23.37], [4.712, 2.582, 19.402], [2.807, 3.938, 19.687], [8.157, 3.951, 23.746], [9.805, 10.337, 17.837], [2.907, 3.916, 21.789], [2.928, 10.31, 17.905], [6.495, 0.072, 18.165], [4.657, 0.076, 22.258], [1.154, 6.764, 23.794], [6.408, 1.193, 21.976], [8.068, 1.445, 17.286], [4.96, 6.274, 18.352], [8.158, 1.51, 23.792], [2.696, 9.224, 19.65], [3.835, 7.901, 18.594], [9.498, 5.088, 18.046], [0.981, 8.796, 15.664], [1.157, 9.204, 23.73], [1.983, 5.071, 13.805], [8.158, 0.079, 22.259], [8.268, 2.766, 15.732], [2.914, 6.75, 14.757], [6.449, 9.282, 19.652], [2.908, 2.658, 23.368], [3.225, 2.242, 16.993], [6.645, 5.04, 18.127], [3.156, 3.924, 16.518], [9.642, 1.542, 12.894], [0.646, 1.562, 15.203], [9.403, 8.637, 16.372], [1.144, 4.989, 20.156], [3.182, 8.456, 16.407], [4.89, 9.748, 15.802], [6.568, 7.36, 19.119], [4.989, 6.925, 16.419], [6.309, 3.206, 15.007], [9.982, 4.109, 16.013], [2.91, 8.836, 12.726], [1.016, 8.364, 13.455], [1.67, 4.48, 15.79], [1.174, 1.215, 17.341], [8.115, 6.176, 18.709], [3.394, 4.894, 17.973], [6.822, 5.395, 14.498]]}, "structure_after_r2SCAN": {"cell_angstrom": [10.5, 10.5, 29.0], "elements": "O O Si O Si O O O O O Si Si O O O O O O O Si O O Si O O O O O Si O O O O Si O Si O Si O O Si O O O Si O O O Si O Si Si Si Si Si O O O O O O O O O Si Si Si Si O Si O Si Hf O O O Hf Hf O O O O O O Hf Hf O O O O O O O O O O O O O O O Hf Hf O O Hf Hf O O Hf Hf O O O Hf O O Hf Hf Hf O Hf O O O O O Hf O O Hf Hf O Hf O O O O Hf Hf O O Hf Hf O O Al O O Dy O Dy O O O Dy Dy O Dy O Dy Al O O", "tags": "00010011011110000011101100110101000001010110010010111111110011111000000011221221212122212111122122222211211112222122112211212112221121111212111211111111111111111111", "positions_angstrom": [[3.497, 2.172, 6.301], [4.709, 10.22, 8.628], [0.591, 2.062, 8.663], [7.494, 2.607, 9.433], [2.102, 1.363, 6.311], [1.678, 7.81, 5.203], [0.875, 2.044, 10.24], [2.767, 3.468, 11.436], [9.574, 1.588, 8.319], [8.718, 0.464, 10.505], [6.765, 3.996, 9.799], [8.167, 6.165, 14.288], [5.372, 3.74, 10.636], [1.025, 2.388, 5.646], [9.637, 4.157, 6.394], [4.038, 8.484, 5.855], [7.383, 0.137, 8.27], [5.687, 0.768, 6.461], [4.763, 7.976, 10.851], [4.048, 4.478, 11.173], [9.999, 6.031, 10.404], [10.448, 8.305, 8.936], [4.664, 1.006, 9.61], [7.641, 4.834, 10.868], [1.365, 6.654, 7.584], [8.922, 6.267, 8.015], [8.095, 7.429, 10.231], [2.319, 7.842, 9.861], [2.509, 8.99, 5.961], [9.946, 9.212, 12.26], [2.26, 10.498, 5.436], [3.31, 1.092, 10.453], [4.19, 7.248, 8.232], [8.236, 1.189, 9.138], [9.948, 6.637, 5.668], [6.011, 10.142, 7.602], [7.526, 5.428, 5.974], [3.805, 7.197, 9.794], [5.747, 3.474, 6.376], [5.118, 9.97, 12.789], [4.978, 2.168, 6.916], [8.572, 6.43, 12.741], [0.964, 6.044, 12.859], [4.911, 2.234, 8.559], [9.001, 5.64, 6.523], [5.444, 7.638, 13.42], [5.216, 6.1, 6.336], [1.629, 1.094, 7.86], [0.491, 1.798, 13.569], [0.963, 3.523, 8.023], [4.493, 8.489, 12.387], [9.414, 7.108, 9.29], [6.143, 0.613, 12.233], [2.17, 1.956, 11.194], [8.549, 6.13, 11.182], [3.682, 5.624, 10.117], [4.081, 5.109, 12.648], [1.77, 1.324, 12.608], [6.573, 4.87, 8.429], [2.074, 9.091, 7.514], [7.506, -0.252, 12.643], [5.884, 0.826, 10.661], [0.453, 3.419, 13.502], [6.043, 1.893, 13.126], [9.062, -0.003, 12.029], [6.244, 4.941, 6.822], [4.938, 7.596, 6.864], [1.471, 7.997, 8.509], [6.199, 8.6, 7.136], [1.042, 6.544, 5.985], [1.518, 5.007, 5.701], [0.704, 3.779, 6.421], [10.168, 8.765, 19.289], [6.256, 1.743, 16.706], [6.568, 5.906, 21.706], [10.068, 3.383, 21.516], [6.532, 9.255, 14.604], [8.318, 4.79, 21.998], [8.314, 8.67, 23.452], [8.342, 9.607, 19.935], [6.568, 3.381, 21.514], [8.293, 4.631, 19.919], [3.068, 5.905, 21.708], [1.253, 9.977, 19.9], [4.818, 4.791, 21.998], [1.316, -0.457, 21.984], [8.321, 6.231, 23.518], [1.292, 7.762, 18.651], [10.067, 0.662, 21.698], [8.049, 10.041, 15.593], [9.057, 7.354, 18.187], [8.124, 2.081, 18.995], [4.879, 4.66, 19.883], [4.815, 8.671, 23.456], [4.818, 6.23, 23.521], [10.1, 2.154, 17.483], [6.565, 8.634, 21.503], [4.816, 3.417, 23.467], [10.068, 5.908, 21.696], [4.816, 0.975, 23.513], [10.068, 8.637, 21.501], [6.569, 7.38, 23.089], [4.943, 5.859, 14.446], [4.808, 9.729, 19.776], [3.068, 8.631, 21.502], [6.578, 3.232, 19.38], [10.153, 3.326, 19.202], [1.593, 2.165, 18.915], [7.666, 7.608, 14.89], [1.317, 4.791, 21.997], [10.068, 7.378, 23.083], [1.318, 3.417, 23.469], [1.317, 0.974, 23.515], [4.546, 3.961, 15.09], [3.068, 7.38, 23.089], [3.067, 0.658, 21.697], [9.419, 5.855, 15.23], [4.848, 0.598, 17.628], [10.068, 2.124, 23.096], [6.567, 2.124, 23.094], [4.852, 2.083, 19.105], [3.016, 3.397, 19.408], [8.316, 3.417, 23.471], [9.911, 9.957, 17.623], [3.066, 3.381, 21.513], [3.056, 9.876, 17.672], [6.691, -0.372, 17.923], [4.816, -0.458, 21.982], [1.313, 6.23, 23.518], [6.567, 0.658, 21.7], [8.272, 1.058, 17.089], [5.093, 5.816, 18.101], [8.317, 0.975, 23.517], [2.85, 8.768, 19.382], [3.929, 7.396, 18.376], [9.663, 4.696, 17.85], [1.058, 8.482, 15.43], [1.316, 8.67, 23.455], [2.075, 4.775, 13.602], [8.317, -0.456, 21.983], [8.469, 2.414, 15.565], [3.006, 6.373, 14.666], [6.619, 8.808, 19.382], [3.067, 2.124, 23.092], [3.391, 1.787, 16.677], [6.79, 4.574, 17.821], [3.315, 3.475, 16.234], [9.639, 1.266, 12.842], [0.691, 1.32, 15.079], [9.512, 8.256, 16.193], [1.325, 4.485, 19.879], [3.225, 8.05, 16.23], [4.995, 9.515, 15.77], [6.692, 6.875, 18.879], [5.13, 6.623, 16.234], [6.518, 2.93, 14.911], [10.148, 3.765, 15.851], [2.973, 8.583, 12.718], [1.025, 8.102, 13.257], [1.832, 4.062, 15.547], [1.322, 0.791, 17.132], [8.234, 5.722, 18.456], [3.565, 4.406, 17.708], [6.946, 5.095, 14.32]]}, "notes_on_the_results": {"known_limit": "Where our DFT code holds a lanthanide's 4f shell in the core, it uses pslibrary's PAW files with an added f projector. That projector was set by agreement with VASP, so a repeat in VASP isn't wholly independent. "}, "run_times": ["melt and quench of 2 cells with the learned potential PET-MAD, 64 runs (164 atoms): 2,226 to 5,604 s each on 4 vCPUs (AMD EPYC, Intel Xeon).", "r²SCAN relaxation in our DFT code, 128 runs (164 atoms): 126 to 999 s each on 16 vCPUs (AMD EPYC, Intel Xeon).", "HSE06 single point in our DFT code, 4 runs (164 atoms): 630 to 1,630 s each on 16 vCPUs (AMD EPYC, Intel Xeon)."]}